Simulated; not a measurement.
{"material": "amorphous Ca₀.₆Hf₀.₄O₁.₄ on InAs", "family": "amorphous insulators on silicon, germanium and other cubic channels", "design": {"channel": "InAs", "host": "Ca", "guest": "Hf", "share": 0.4, "nitrogen": 0}, "what": "one periodic stack of amorphous Ca₀.₆Hf₀.₄O₁.₄ and InAs(001), with two interfaces", "formula": "Ca39Hf26In48As40O103", "method": "A stack is periodic, with two abrupt interfaces on InAs(001), and has no native oxide, interlayer, hydrogen or fixed charge. Both of the channel's faces end in In. The insulator has just enough extra anions to take the electrons of the faces' cut bonds. The insulator was melted and quenched between the faces by the learned potential PET-MAD, with every mass set to 25 u, under restraints that keep the channel whole, its back bonds free of anions, the anions apart and the film unpolarised. Then r²SCAN relaxed it for up to about eight steps at one k-point, with the channel's inner planes held, and lined up the two sides by the potentials at their atoms. The insulator's edges are medians over 6 cells of the glass alone, which PET-MAD quenched and r²SCAN relaxed. They are from PBE0 with 1/ε∞ of exact exchange, in one snapshot of PET-MAD's zero-point and 300 K vibrations. The channel's edges are HSE06's at r²SCAN's lattice, with the valence edge raised as spin–orbit coupling raises r²SCAN's. The code is our DFT code, but for the channel's lattice and spin–orbit shift and the glass's ε∞, which are VASP's.", "check_against_measurements": {"summary": "This method failed its check, against internal photoemission from one group on 12 channels and photoemission from seven groups on silicon. Between channels, a change in the insulator's conduction edge over the channel's valence edge was 0.68 eV off (root mean square), where 0.5 was allowed and predicting no change gives 0.70. A change of insulator was 0.69 eV off for electrons, against 0.64, and 0.87 for holes, against 0.92. Without silica, both were about twice as far off as predicting no change. Against internal photoemission, the conduction edges of insulators other than silica lay 0.5 eV too low on silicon, on average, and 0.5 eV too high on germanium. Barriers for holes were 0.7 eV too high on average, and Al₂O₃'s and HfO₂'s on silicon 0.9 to 2.3 eV too high. Nine of the alloy channels weren't compared, SiGe among them. The channel's gap, which the barrier for electrons subtracts, is unchecked, as are the density, the permittivity and the bonds.", "properties": {}}, "caveats": ["The potential feels no long-range field, and it sets where the ions near the interface end up, and so the interface's dipole. Melting eight pairs again in r²SCAN moved their mean barriers by up to 0.7 eV, and the standard errors leave that out.", "A stack has a gap if r²SCAN gives it over 0.3 eV at its one k-point. The others are averaged in, and the mean is unsound if they are the majority.", "By our own rule, a cell is partly crystallised if its cations' strongest Bragg peak is over half a perfect crystal's. Glassy ones have 0.15 to 0.4 of it, and some lie between.", "The hybrid's gaps of these glasses can miss those of real films by about 2 eV either way. Silica's is 9.9 eV against a measured 8.9 (Afanas'ev and Stesmans, 2000)."], "this_stack": {"electron_barrier_ev": 3.23, "hole_barrier_ev": 2.493, "r2scan_gap_at_one_k_point_ev": 1.154}, "mean_of_all_stacks": {"electron_barrier_ev": 3.398, "hole_barrier_ev": 2.322, "percent_with_a_gap": 100.0}, "partly_crystallised": false, "strongest_bragg_peak_of_the_cations": 0.208, "mean_atom_of_the_channel_faces": {"bonds_to_insulator_anions": 2.375, "bonds_to_insulator_cations": 0.438, "bonds_along_the_face": 0.0, "share_with_under_four_bonds": 0.0}, "largest_force_left_ev_angstrom": 0.125, "quench_ps": 13.8, "structure_from_learned_potential": {"lattice_angstrom": [[12.219, 0.0, 0.0], [0.0, 12.219, 0.0], [0.0, 0.0, 35.155]], "sites_fractional": [["In", 0.0303, 0.0102, 0.4341], ["In", 0.2349, 0.2502, 0.4345], ["In", 0.0151, 0.5185, 0.4349], ["In", 0.2621, 0.7286, 0.4433], ["In", 0.5096, 0.0303, 0.4365], ["In", 0.7243, 0.2298, 0.4238], ["In", 0.5002, 0.5238, 0.4399], ["In", 0.761, 0.7256, 0.4594], ["As", 0.1186, 0.378, 0.3899], ["As", 0.3697, 0.1326, 0.3921], ["As", 0.1384, 0.8664, 0.3942], ["As", 0.3801, 0.6313, 0.3893], ["As", 0.6159, 0.3876, 0.3917], ["As", 0.8786, 0.1133, 0.391], ["As", 0.6272, 0.8734, 0.3986], ["As", 0.8659, 0.6329, 0.3984], ["In", 0.9971, 0.2476, 0.347], ["In", 0.2494, 0.9988, 0.3483], ["In", 0.0003, 0.7534, 0.3502], ["In", 0.2513, 0.5011, 0.3475], ["In", 0.4984, 0.2526, 0.3476], ["In", 0.7435, 0.9903, 0.3488], ["In", 0.5086, 0.7618, 0.3483], ["In", 0.7514, 0.5046, 0.3488], ["As", 0.125, 0.125, 0.3041], ["As", 0.375, 0.375, 0.3041], ["As", 0.125, 0.625, 0.3041], ["As", 0.375, 0.875, 0.3041], ["As", 0.625, 0.125, 0.3041], ["As", 0.875, 0.375, 0.3041], ["As", 0.625, 0.625, 0.3041], ["As", 0.875, 0.875, 0.3041], ["In", 0.0, 0.0, 0.2607], ["In", 0.25, 0.25, 0.2607], ["In", 0.0, 0.5, 0.2607], ["In", 0.25, 0.75, 0.2607], ["In", 0.5, 0.0, 0.2607], ["In", 0.75, 0.25, 0.2607], ["In", 0.5, 0.5, 0.2607], ["In", 0.75, 0.75, 0.2607], ["As", 0.125, 0.375, 0.2172], ["As", 0.375, 0.125, 0.2172], ["As", 0.125, 0.875, 0.2172], ["As", 0.375, 0.625, 0.2172], ["As", 0.625, 0.375, 0.2172], ["As", 0.875, 0.125, 0.2172], ["As", 0.625, 0.875, 0.2172], ["As", 0.875, 0.625, 0.2172], ["In", 0.0, 0.25, 0.1738], ["In", 0.25, 0.0, 0.1738], ["In", 0.0, 0.75, 0.1738], ["In", 0.25, 0.5, 0.1738], ["In", 0.5, 0.25, 0.1738], ["In", 0.75, 0.0, 0.1738], ["In", 0.5, 0.75, 0.1738], ["In", 0.75, 0.5, 0.1738], ["As", 0.125, 0.125, 0.1303], ["As", 0.375, 0.375, 0.1303], ["As", 0.125, 0.625, 0.1303], ["As", 0.375, 0.875, 0.1303], ["As", 0.625, 0.125, 0.1303], ["As", 0.875, 0.375, 0.1303], ["As", 0.625, 0.625, 0.1303], ["As", 0.875, 0.875, 0.1303], ["In", 0.0053, 0.9937, 0.086], ["In", 0.2627, 0.2386, 0.0878], ["In", 0.9989, 0.4994, 0.0862], ["In", 0.2511, 0.7538, 0.0869], ["In", 0.4893, 0.0096, 0.0876], ["In", 0.7563, 0.2489, 0.0853], ["In", 0.5082, 0.4904, 0.0857], ["In", 0.7637, 0.7398, 0.0878], ["As", 0.1369, 0.3723, 0.0485], ["As", 0.3967, 0.1431, 0.0393], ["As", 0.1318, 0.8736, 0.0407], ["As", 0.3905, 0.6311, 0.0448], ["As", 0.6416, 0.3735, 0.0366], ["As", 0.8852, 0.1246, 0.0404], ["As", 0.6343, 0.8791, 0.0527], ["As", 0.8873, 0.6285, 0.0383], ["In", 0.0408, 0.2346, 0.0027], ["In", 0.2454, 0.0312, 0.0034], ["In", 0.0428, 0.7199, 0.9921], ["In", 0.2607, 0.5036, 0.0079], ["In", 0.5965, 0.2417, 0.9779], ["In", 0.75, 0.9885, 0.0049], ["In", 0.5296, 0.7523, 0.0066], ["In", 0.7387, 0.5311, 0.9934], ["O", 0.2729, 0.4712, 0.6341], ["Ca", 0.4807, 0.8693, 0.8554], ["Ca", 0.9424, 0.5294, 0.541], ["Ca", 0.248, 0.0043, 0.5023], ["O", 0.9014, 0.0972, 0.8073], ["Hf", 0.2946, 0.8196, 0.6419], ["Hf", 0.3507, 0.651, 0.8843], ["O", 0.6007, 0.1585, 0.4591], ["O", 0.4393, 0.9686, 0.4864], ["Hf", 0.1527, 0.4587, 0.7619], ["O", 0.278, 0.3333, 0.4829], ["O", 0.8341, 0.0989, 0.5451], ["Ca", 0.0703, 0.0841, 0.6561], ["Ca", 0.2763, 0.7418, 0.55], ["O", 0.307, 0.4198, 0.9601], ["O", 0.4936, 0.7425, 0.5379], ["O", 0.9198, 0.5884, 0.6071], ["Hf", 0.8952, 0.3163, 0.9202], ["O", 0.6196, 0.9221, 0.5922], ["Hf", 0.8126, 0.6798, 0.6467], ["O", 0.3555, 0.8719, 0.5905], ["O", 0.8984, 0.5747, 0.8421], ["O", 0.7222, 0.7032, 0.6021], ["Hf", 0.4155, 0.4739, 0.601], ["O", 0.7334, 0.2556, 0.9337], ["Ca", 0.6677, 0.3865, 0.5805], ["Hf", 0.7785, 0.0655, 0.9189], ["Hf", 0.8457, 0.5831, 0.8995], ["Ca", 0.5461, 0.75, 0.6023], ["Ca", 0.8393, 0.7247, 0.7928], ["O", 0.932, 0.09, 0.7023], ["O", 0.9678, 0.3116, 0.6716], ["O", 0.5536, 0.3943, 0.9469], ["Hf", 0.6086, 0.8861, 0.7687], ["O", 0.9242, 0.1219, 0.6207], ["O", 0.0676, 0.8651, 0.955], ["Hf", 0.4035, 0.3479, 0.9228], ["O", 0.2056, 0.5859, 0.8757], ["O", 0.4429, 0.0965, 0.627], ["O", 0.2999, 0.3704, 0.7851], ["Hf", 0.8002, 0.2102, 0.8261], ["O", 0.4006, 0.49, 0.8893], ["O", 0.6085, 0.9894, 0.7248], ["O", 0.4849, 0.7798, 0.7549], ["Hf", 0.9268, 0.4435, 0.6356], ["O", 0.8923, 0.3311, 0.7971], ["Hf", 0.4171, 0.4217, 0.7504], ["O", 0.8058, 0.2852, 0.4714], ["Ca", 0.5854, 0.6137, 0.8406], ["Ca", 0.9027, 0.2544, 0.5739], ["O", 0.8021, 0.4615, 0.9419], ["Ca", 0.7333, 0.4512, 0.4872], ["O", 0.1982, 0.7246, 0.6104], ["O", 0.9177, 0.1504, 0.9276], ["O", 0.7898, 0.3287, 0.6275], ["Ca", 0.009, 0.9635, 0.8391], ["O", 0.9689, 0.4663, 0.898], ["Ca", 0.7956, 0.9301, 0.7029], ["O", 0.4774, 0.5245, 0.7924], ["O", 0.2391, 0.6129, 0.7767], ["O", 0.6558, 0.7666, 0.8178], ["O", 0.9954, 0.9495, 0.4887], ["O", 0.524, 0.3303, 0.7253], ["O", 0.1528, 0.6018, 0.9776], ["O", 0.2995, 0.8009, 0.8993], ["O", 0.4531, 0.827, 0.6593], ["O", 0.8083, 0.524, 0.673], ["O", 0.4431, 0.0269, 0.8849], ["O", 0.1041, 0.453, 0.8185], ["Hf", 0.6366, 0.7804, 0.9248], ["O", 0.1436, 0.0471, 0.8901], ["Hf", 0.9605, 0.4157, 0.8404], ["Ca", 0.6309, 0.1779, 0.7374], ["Hf", 0.473, 0.019, 0.9377], ["O", 0.0246, 0.5563, 0.7483], ["O", 0.376, 0.6149, 0.4791], ["Ca", 0.0473, 0.8369, 0.6078], ["Ca", 0.5466, 0.1414, 0.8457], ["O", 0.3642, 0.1247, 0.5518], ["O", 0.8203, 0.9239, 0.9552], ["O", 0.5825, 0.2261, 0.5558], ["O", 0.5261, 0.8631, 0.9605], ["Ca", 0.2682, 0.0425, 0.601], ["O", 0.0282, 0.3932, 0.5914], ["Ca", 0.9123, 0.4204, 0.7241], ["Ca", 0.484, 0.9609, 0.5529], ["O", 0.4554, 0.1874, 0.9467], ["O", 0.1832, 0.9352, 0.6478], ["O", 0.5194, 0.3533, 0.6237], ["Hf", 0.1208, 0.1965, 0.9126], ["Ca", 0.5244, 0.8021, 0.478], ["Ca", 0.1332, 0.4888, 0.9285], ["O", 0.3459, 0.5588, 0.5552], ["Hf", 0.9305, 0.8355, 0.9193], ["Hf", 0.985, 0.0201, 0.5395], ["O", 0.0649, 0.8325, 0.8834], ["O", 0.6652, 0.2078, 0.7986], ["O", 0.2307, 0.8219, 0.492], ["Ca", 0.9664, 0.188, 0.7547], ["O", 0.6905, 0.5323, 0.8836], ["Ca", 0.0461, 0.7523, 0.4975], ["Hf", 0.4854, 0.5837, 0.5234], ["O", 0.453, 0.5916, 0.6449], ["Ca", 0.1279, 0.5615, 0.6015], ["O", 0.3575, 0.3391, 0.572], ["O", 0.6385, 0.9283, 0.8998], ["Ca", 0.2082, 0.5102, 0.4997], ["Hf", 0.8426, 0.1903, 0.6663], ["Ca", 0.1734, 0.2736, 0.5726], ["Ca", 0.7384, 0.9255, 0.8425], ["Ca", 0.6533, 0.3858, 0.6751], ["Hf", 0.3929, 0.658, 0.7769], ["Ca", 0.9922, 0.2633, 0.4823], ["O", 0.8742, 0.9586, 0.8847], ["O", 0.1879, 0.1983, 0.6295], ["O", 0.6153, 0.6232, 0.4728], ["O", 0.0228, 0.4403, 0.4873], ["O", 0.6936, 0.8455, 0.4927], ["O", 0.9424, 0.7749, 0.6605], ["O", 0.0157, 0.2755, 0.8748], ["Ca", 0.2719, 0.4154, 0.8455], ["Hf", 0.655, 0.3796, 0.9017], ["Ca", 0.5582, 0.9836, 0.6548], ["O", 0.0565, 0.5116, 0.6647], ["O", 0.9447, 0.6745, 0.9377], ["Hf", 0.4577, 0.2169, 0.5918], ["O", 0.1451, 0.1368, 0.969], ["Ca", 0.771, 0.7889, 0.5474], ["O", 0.0778, 0.3299, 0.7402], ["O", 0.985, 0.8053, 0.8095], ["O", 0.3145, 0.9753, 0.9518], ["Ca", 0.4355, 0.278, 0.5068], ["O", 0.768, 0.2784, 0.7103], ["O", 0.8654, 0.6679, 0.5038], ["O", 0.0394, 0.3224, 0.9505], ["O", 0.3968, 0.7021, 0.8327], ["O", 0.2728, 0.4421, 0.7152], ["O", 0.1103, 0.6286, 0.5408], ["O", 0.5696, 0.978, 0.8126], ["O", 0.725, 0.1164, 0.8678], ["O", 0.2471, 0.703, 0.6858], ["O", 0.2517, 0.2887, 0.8979], ["Hf", 0.185, 0.9052, 0.9162], ["O", 0.1287, 0.6298, 0.4556], ["Ca", 0.5417, 0.7141, 0.6954], ["O", 0.6528, 0.672, 0.9724], ["O", 0.1312, 0.9712, 0.5607], ["O", 0.5529, 0.5294, 0.5725], ["Ca", 0.7796, 0.0115, 0.5991], ["O", 0.1324, 0.1293, 0.4591], ["O", 0.9105, 0.8968, 0.5703], ["Ca", 0.7075, 0.1738, 0.5112], ["O", 0.7117, 0.7641, 0.6822], ["O", 0.8042, 0.3976, 0.5414], ["Ca", 0.0903, 0.6712, 0.8297], ["O", 0.5315, 0.4359, 0.4945], ["O", 0.5216, 0.7121, 0.8945], ["O", 0.7265, 0.0724, 0.6599], ["O", 0.806, 0.3386, 0.8688], ["Hf", 0.322, 0.5645, 0.6787], ["Ca", 0.1533, 0.3455, 0.6706], ["O", 0.5295, 0.3073, 0.8775], ["O", 0.7694, 0.8724, 0.7639], ["O", 0.6473, 0.0746, 0.9638], ["O", 0.0409, 0.1821, 0.5379], ["O", 0.7864, 0.7454, 0.8984], ["Ca", 0.0609, 0.6686, 0.697], ["O", 0.4332, 0.5759, 0.7235]]}, "structure_after_r2scan": {"lattice_angstrom": [[12.219, 0.0, 0.0], [0.0, 12.219, 0.0], [0.0, 0.0, 35.155]], "sites_fractional": [["In", 0.0225, 0.0035, 0.4322], ["In", 0.2268, 0.2437, 0.4327], ["In", 0.0038, 0.511, 0.4341], ["In", 0.2508, 0.7219, 0.4436], ["In", 0.5078, 0.0225, 0.4376], ["In", 0.7183, 0.227, 0.4222], ["In", 0.4884, 0.5173, 0.4392], ["In", 0.7482, 0.7161, 0.4541], ["As", 0.1137, 0.3752, 0.3888], ["As", 0.3685, 0.1276, 0.3924], ["As", 0.1355, 0.8629, 0.3929], ["As", 0.3736, 0.6298, 0.3891], ["As", 0.6093, 0.3846, 0.3904], ["As", 0.8733, 0.1106, 0.39], ["As", 0.6253, 0.8704, 0.3977], ["As", 0.8623, 0.6287, 0.3954], ["In", 0.9933, 0.2441, 0.347], ["In", 0.2475, 0.9968, 0.3485], ["In", 0.9981, 0.7502, 0.3498], ["In", 0.2483, 0.4984, 0.3477], ["In", 0.4946, 0.2484, 0.3477], ["In", 0.7398, 0.9873, 0.3484], ["In", 0.5059, 0.7586, 0.3486], ["In", 0.7474, 0.4996, 0.3484], ["As", 0.125, 0.125, 0.3041], ["As", 0.375, 0.375, 0.3041], ["As", 0.125, 0.625, 0.3041], ["As", 0.375, 0.875, 0.3041], ["As", 0.625, 0.125, 0.3041], ["As", 0.875, 0.375, 0.3041], ["As", 0.625, 0.625, 0.3041], ["As", 0.875, 0.875, 0.3041], ["In", 0.0, 0.0, 0.2607], ["In", 0.25, 0.25, 0.2607], ["In", 0.0, 0.5, 0.2607], ["In", 0.25, 0.75, 0.2607], ["In", 0.5, 0.0, 0.2607], ["In", 0.75, 0.25, 0.2607], ["In", 0.5, 0.5, 0.2607], ["In", 0.75, 0.75, 0.2607], ["As", 0.125, 0.375, 0.2172], ["As", 0.375, 0.125, 0.2172], ["As", 0.125, 0.875, 0.2172], ["As", 0.375, 0.625, 0.2172], ["As", 0.625, 0.375, 0.2172], ["As", 0.875, 0.125, 0.2172], ["As", 0.625, 0.875, 0.2172], ["As", 0.875, 0.625, 0.2172], ["In", 0.0, 0.25, 0.1738], ["In", 0.25, 0.0, 0.1738], ["In", 0.0, 0.75, 0.1738], ["In", 0.25, 0.5, 0.1738], ["In", 0.5, 0.25, 0.1738], ["In", 0.75, 0.0, 0.1738], ["In", 0.5, 0.75, 0.1738], ["In", 0.75, 0.5, 0.1738], ["As", 0.125, 0.125, 0.1303], ["As", 0.375, 0.375, 0.1303], ["As", 0.125, 0.625, 0.1303], ["As", 0.375, 0.875, 0.1303], ["As", 0.625, 0.125, 0.1303], ["As", 0.875, 0.375, 0.1303], ["As", 0.625, 0.625, 0.1303], ["As", 0.875, 0.875, 0.1303], ["In", 0.004, 0.9942, 0.0857], ["In", 0.2617, 0.2405, 0.0871], ["In", 0.9972, 0.5002, 0.0861], ["In", 0.248, 0.7552, 0.0871], ["In", 0.4878, 0.0111, 0.0876], ["In", 0.7546, 0.2498, 0.0854], ["In", 0.5073, 0.4895, 0.0861], ["In", 0.7641, 0.739, 0.0879], ["As", 0.1321, 0.3711, 0.0477], ["As", 0.3945, 0.1416, 0.0377], ["As", 0.1286, 0.8725, 0.04], ["As", 0.383, 0.6255, 0.0459], ["As", 0.6324, 0.3679, 0.0369], ["As", 0.8794, 0.1226, 0.0402], ["As", 0.6282, 0.8743, 0.054], ["As", 0.8822, 0.6252, 0.0372], ["In", 0.0353, 0.2311, 0.0028], ["In", 0.2422, 0.0279, 0.0019], ["In", 0.0381, 0.7165, 0.9918], ["In", 0.2559, 0.5005, 0.0064], ["In", 0.5777, 0.2319, 0.9789], ["In", 0.7393, 0.9857, 0.0063], ["In", 0.5198, 0.748, 0.0091], ["In", 0.7274, 0.5251, 0.9949], ["O", 0.2528, 0.4618, 0.6337], ["Ca", 0.4641, 0.8578, 0.8545], ["Ca", 0.9268, 0.5151, 0.5396], ["Ca", 0.2346, 0.9983, 0.5018], ["O", 0.8873, 0.092, 0.8071], ["Hf", 0.2723, 0.8087, 0.6406], ["Hf", 0.3298, 0.6435, 0.8833], ["O", 0.5986, 0.1531, 0.4578], ["O", 0.4292, 0.9586, 0.4853], ["Hf", 0.1344, 0.4499, 0.7611], ["O", 0.2638, 0.3286, 0.4812], ["O", 0.8165, 0.0893, 0.5422], ["Ca", 0.0542, 0.0779, 0.6567], ["Ca", 0.2521, 0.7334, 0.5498], ["O", 0.2957, 0.4141, 0.9585], ["O", 0.4857, 0.7312, 0.5372], ["O", 0.9086, 0.5721, 0.6051], ["Hf", 0.8842, 0.3139, 0.9218], ["O", 0.6039, 0.9053, 0.5905], ["Hf", 0.7919, 0.6609, 0.6398], ["O", 0.3329, 0.8605, 0.5894], ["O", 0.8817, 0.5682, 0.8437], ["O", 0.7123, 0.6732, 0.5922], ["Hf", 0.3957, 0.462, 0.6007], ["O", 0.7248, 0.2483, 0.9361], ["Ca", 0.6507, 0.3765, 0.5809], ["Hf", 0.7705, 0.067, 0.9211], ["Hf", 0.8287, 0.5776, 0.9007], ["Ca", 0.5423, 0.7325, 0.6035], ["Ca", 0.811, 0.6927, 0.7917], ["O", 0.9126, 0.0753, 0.7012], ["O", 0.953, 0.2915, 0.6681], ["O", 0.5389, 0.3833, 0.9473], ["Hf", 0.598, 0.8636, 0.7681], ["O", 0.9084, 0.1016, 0.6191], ["O", 0.0572, 0.8604, 0.9551], ["Hf", 0.3904, 0.3401, 0.9209], ["O", 0.1831, 0.5812, 0.8759], ["O", 0.4291, 0.0775, 0.6221], ["O", 0.2809, 0.3585, 0.7847], ["Hf", 0.7849, 0.2014, 0.8272], ["O", 0.3826, 0.4818, 0.8871], ["O", 0.5993, 0.9733, 0.726], ["O", 0.4677, 0.7703, 0.7541], ["Hf", 0.9089, 0.4249, 0.6333], ["O", 0.8743, 0.3233, 0.7984], ["Hf", 0.3983, 0.4078, 0.7496], ["O", 0.8003, 0.2898, 0.4678], ["Ca", 0.5605, 0.5928, 0.8417], ["Ca", 0.8887, 0.2377, 0.5732], ["O", 0.7886, 0.4572, 0.9433], ["Ca", 0.7227, 0.4537, 0.4862], ["O", 0.1702, 0.7181, 0.609], ["O", 0.9123, 0.1484, 0.9278], ["O", 0.7724, 0.3098, 0.6259], ["Ca", 0.9856, 0.966, 0.8415], ["O", 0.9534, 0.462, 0.8989], ["Ca", 0.7758, 0.9006, 0.6961], ["O", 0.4626, 0.5097, 0.7914], ["O", 0.2313, 0.595, 0.77], ["O", 0.64, 0.7425, 0.8169], ["O", 0.9819, 0.9399, 0.4855], ["O", 0.5064, 0.3146, 0.7254], ["O", 0.1514, 0.603, 0.9758], ["O", 0.2825, 0.7981, 0.8952], ["O", 0.4284, 0.8164, 0.6595], ["O", 0.7839, 0.5093, 0.6682], ["O", 0.426, 0.0174, 0.8828], ["O", 0.0854, 0.4438, 0.8171], ["Hf", 0.613, 0.7663, 0.9261], ["O", 0.1288, 0.0427, 0.8898], ["Hf", 0.9452, 0.407, 0.841], ["Ca", 0.6166, 0.1617, 0.7381], ["Hf", 0.4652, 0.0076, 0.935], ["O", 0.006, 0.5474, 0.7462], ["O", 0.362, 0.61, 0.4786], ["Ca", 0.0241, 0.8327, 0.6071], ["Ca", 0.538, 0.1262, 0.8455], ["O", 0.3417, 0.1158, 0.5496], ["O", 0.8139, 0.9239, 0.9576], ["O", 0.5614, 0.2198, 0.554], ["O", 0.508, 0.8517, 0.962], ["Ca", 0.2483, 0.0314, 0.5996], ["O", 0.0104, 0.3798, 0.589], ["Ca", 0.9019, 0.412, 0.7199], ["Ca", 0.4657, 0.9478, 0.5539], ["O", 0.4451, 0.1754, 0.9441], ["O", 0.163, 0.9261, 0.6469], ["O", 0.4987, 0.3394, 0.6232], ["Hf", 0.1085, 0.1911, 0.9128], ["Ca", 0.5115, 0.7905, 0.4776], ["Ca", 0.118, 0.485, 0.929], ["O", 0.3261, 0.5515, 0.5552], ["Hf", 0.9155, 0.8327, 0.9218], ["Hf", 0.9674, 0.0084, 0.5366], ["O", 0.0491, 0.83, 0.8837], ["O", 0.6521, 0.1964, 0.7989], ["O", 0.2143, 0.8147, 0.4915], ["Ca", 0.9418, 0.1799, 0.753], ["O", 0.6746, 0.5236, 0.8847], ["Ca", 0.0288, 0.7422, 0.4963], ["Hf", 0.4645, 0.5745, 0.524], ["O", 0.4345, 0.5805, 0.6438], ["Ca", 0.1079, 0.5518, 0.6007], ["O", 0.3394, 0.3299, 0.57], ["O", 0.6108, 0.9148, 0.9016], ["Ca", 0.1932, 0.5024, 0.4988], ["Hf", 0.8238, 0.1714, 0.6647], ["Ca", 0.1578, 0.2623, 0.5702], ["Ca", 0.7312, 0.8858, 0.8479], ["Ca", 0.6339, 0.3694, 0.6751], ["Hf", 0.3805, 0.6441, 0.7756], ["Ca", 0.9833, 0.2547, 0.4799], ["O", 0.8593, 0.9564, 0.8877], ["O", 0.1725, 0.1876, 0.6273], ["O", 0.6065, 0.6156, 0.4677], ["O", 0.0124, 0.4314, 0.4861], ["O", 0.6827, 0.8354, 0.4877], ["O", 0.9123, 0.7637, 0.6583], ["O", 0.0063, 0.2738, 0.8753], ["Ca", 0.2504, 0.4069, 0.8446], ["Hf", 0.6433, 0.3698, 0.9031], ["Ca", 0.5416, 0.9655, 0.6527], ["O", 0.0313, 0.4941, 0.665], ["O", 0.9344, 0.6693, 0.9366], ["Hf", 0.4388, 0.2058, 0.5902], ["O", 0.1382, 0.1334, 0.9689], ["Ca", 0.7535, 0.7751, 0.5421], ["O", 0.0586, 0.321, 0.7384], ["O", 0.916, 0.8069, 0.8206], ["O", 0.3038, 0.9668, 0.9503], ["Ca", 0.4184, 0.2725, 0.5064], ["O", 0.7527, 0.2619, 0.7091], ["O", 0.8467, 0.6459, 0.4987], ["O", 0.0299, 0.3197, 0.9512], ["O", 0.3781, 0.6874, 0.8316], ["O", 0.2565, 0.4273, 0.7137], ["O", 0.0911, 0.6178, 0.5391], ["O", 0.572, 0.958, 0.8139], ["O", 0.7116, 0.1119, 0.8706], ["O", 0.2239, 0.6879, 0.6831], ["O", 0.2405, 0.2797, 0.897], ["Hf", 0.1733, 0.902, 0.9158], ["O", 0.1158, 0.6239, 0.4542], ["Ca", 0.5229, 0.7044, 0.6941], ["O", 0.6377, 0.6632, 0.9738], ["O", 0.1119, 0.9584, 0.5585], ["O", 0.5325, 0.5144, 0.5719], ["Ca", 0.7611, 0.9973, 0.5955], ["O", 0.1245, 0.1223, 0.4568], ["O", 0.8914, 0.8828, 0.5657], ["Ca", 0.6987, 0.1871, 0.5108], ["O", 0.674, 0.7548, 0.6648], ["O", 0.7835, 0.3776, 0.5398], ["Ca", 0.044, 0.6825, 0.842], ["O", 0.5152, 0.4314, 0.4928], ["O", 0.4998, 0.6993, 0.8948], ["O", 0.7085, 0.0547, 0.6568], ["O", 0.7935, 0.3302, 0.8704], ["Hf", 0.3055, 0.5528, 0.6785], ["Ca", 0.1382, 0.3334, 0.6697], ["O", 0.52, 0.3003, 0.8771], ["O", 0.7397, 0.8067, 0.7494], ["O", 0.6361, 0.0666, 0.9642], ["O", 0.0255, 0.1697, 0.5353], ["O", 0.7672, 0.7417, 0.9011], ["Ca", 0.0376, 0.6568, 0.6942], ["O", 0.4208, 0.562, 0.7222]]}, "definitions": "The barrier for holes is the channel's valence edge less the insulator's, and that for electrons is the insulator's conduction edge less the channel's. By our own rule, the glass's valence edge passes over one filled level for every 20 anions, which in oxides usually puts it 0.2 to 0.7 eV under the highest, and with nitrogen can put it further. Its conduction edge passes over up to as many empty levels that are spread over fewer than ten atoms.", "run_times": ["r²SCAN and HSE06 on the channel's crystal in our DFT code (8 atoms): 52 s on 16 vCPUs (AMD EPYC).", "melt, quench and vibrations of the glass with PET-MAD, 6 runs (108 atoms): 1,564 to 2,542 s each on 4 vCPUs (AMD EPYC).", "r²SCAN relaxation of the glass in our DFT code, 6 runs (108 atoms): 190 to 633 s each on 16 vCPUs (AMD EPYC, Intel Xeon).", "levels of the glass in our DFT code, once with HSE06 and twice with dielectric-dependent PBE0, 6 runs (108 atoms): 453 to 905 s each on 16 vCPUs (AMD EPYC, Intel Xeon).", "melt and quench of the insulator on the channel with PET-MAD, 10 runs (256 atoms): 740 to 1,369 s each on 16 vCPUs (AMD EPYC, Intel Xeon).", "r²SCAN relaxation of the stack in our DFT code, 10 runs (256 atoms): 409 to 1,221 s each on 16 vCPUs (AMD EPYC, Intel Xeon)."]}